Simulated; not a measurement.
{"formula": "KTlZrS3", "space_group": "P2_1/m", "property": "relaxed structure and formation energy", "method": {"name": "r²SCAN+rVV10", "program": "our DFT code", "known_error": "On compounds with a large volume per atom in our tests, it missed measured formation enthalpies by 0.06 eV per atom and volumes by 1.7% on average. Its competing phases and elements may have used any of our builds. Put on one zero, their energies agreed within 0.13 meV per atom in nine of ten, but about one magnetic run in fifty ended in another state."}, "notes": ["A learned potential took the relaxation's first steps, and DFT finished it. No distortion of lower symmetry was looked for, except any that an order of spins or orbitals brings, so the crystal may be unstable against one.", "The values with spin–orbit coupling rest on a further run, with no atom moved. All the others leave it out. In our tests on six compounds, our DFT code and VASP differed by 0.01 eV per atom on average in the coupling's effect on the formation energy.", "The hull is built from a list of measured and predicted phases of these elements, in the same method. Most of those were relaxed by a learned potential and then loosely by DFT, which in a few left the potential's cell as it was.", "In our tests the cohesive energies of 22 transition metals missed by 0.4 eV per atom on average, and a compound carries its elements' errors in proportion.", "Without spin–orbit coupling, which lowers free atoms of Tl, Pb, Bi and Po, the cohesive energy is too high.", "A label such as S1 counts that element's sites, in the structure's order.", "Our list of phases has no other structure of this formula, so none was compared.", "The gap in r²SCAN+rVV10 is typically 20 to 30% too narrow, by our tests."], "values": {"formation_energy_eV_per_atom": -1.463, "energy_above_hull_meV_per_atom": 0, "cohesive_energy_eV_per_atom": 4.54, "band_gap_eV": 1.26, "gap_is_direct": false, "least_direct_gap_eV": 1.34, "density_g_per_cm3": 4.76, "volume_Å3_per_atom": 25.04, "magnetic_order": "none", "formation_energy_with_spin_orbit_eV_per_atom": -1.441, "band_gap_with_spin_orbit_eV": 1.25, "least_direct_gap_with_spin_orbit_eV": 1.33, "dimensions_of_bonding": 3, "is_polar": false, "nearest_neighbours_Å": {"Zr–S": 2.46, "Tl–S": 2.96, "K–S": 3.13}, "neighbours": {"K": "6 S at 3.13 to 3.22 Å [KS₆ octahedron, angles 73 to 104°]", "Tl": "6 S at 2.96 to 3.42 Å and 2 Tl at 3.61 Å", "Zr": "6 S at 2.46 to 2.70 Å [ZrS₆ octahedron, angles 81 to 97°]", "S1": "3 Zr (2 at 2.61 and 1 at 2.70 Å) and 3 Tl (1 at 3.02 and 2 at 3.42 Å)", "S2": "2 Zr at 2.58 Å (95° apart), 3 K (1 at 3.18 and 2 at 3.19 Å) and 1 Tl at 3.29 Å", "S3": "1 Zr at 2.46 Å, 2 Tl at 2.96 Å and 3 K (2 at 3.13 and 1 at 3.22 Å)"}, "shortest_distances_of_other_pairs_Å": {"K–K": 3.81, "Zr–Zr": 3.81, "K–Tl": 3.94}, "lowest_mixture_of_other_formulas": [{"formula": "K2ZrS3", "space_group": "C2/m", "share_of_atoms": 0.5, "formation_energy_eV_per_atom": -1.74, "structure_is_by_analogy": true}, {"formula": "Tl2ZrS3", "space_group": "P2_1/m", "share_of_atoms": 0.5, "formation_energy_eV_per_atom": -1.178, "structure_is_from": "the Materials Project"}], "energy_above_that_mixture_meV_per_atom": -4}, "structure": {"cell": {"a": 7.824, "b": 3.808, "c": 10.148, "beta": 96.46}, "sites": [["K", "2e", 0.2452, 0.25, 0.4729], ["Tl", "2e", 0.9502, 0.25, 0.8497], ["Zr", "2e", 0.5887, 0.25, 0.1703], ["S", "2e", 0.3161, 0.25, 0.9819], ["S", "2e", 0.5515, 0.25, 0.7073], ["S", "2e", 0.8679, 0.25, 0.3083]], "relaxed_in": "r²SCAN+rVV10", "before_relaxation": {"source": "a calculated one, made by putting other elements into a structure from the Materials Project or the Crystallography Open Database and relaxing it with the learned potential PET-OMat", "space_group": "P2_1/m", "cell": {"a": 7.948, "b": 3.835, "c": 10.349, "beta": 96.8}, "sites": [["K", "2e", 0.2484, 0.25, 0.4758], ["Tl", "2e", 0.9576, 0.25, 0.848], ["Zr", "2e", 0.586, 0.25, 0.1686], ["S", "2e", 0.3194, 0.25, 0.9799], ["S", "2e", 0.5521, 0.25, 0.7116], ["S", "2e", 0.8629, 0.25, 0.3062]]}}, "notes_on_the_results": {"notes": ["Through its 6 S, Tl shares edges with 4 Tl and 5 Zr, and corners with 3 Zr. Through its 6 S, Zr shares edges with 5 Tl and 4 Zr, and corners with 3 Tl. That count leaves out K.", "The formation energy is relative to bcc K, hcp Tl, ω-Zr (lower in r²SCAN+rVV10 than its usual form) and orthorhombic S₈.", "No moments survive from a start with parallel spins.", "The band gap is indirect, from the zone-boundary point k = (0.5, 0, 0) to Γ. The least direct gap lies at the zone-boundary point k = (0.5, 0, 0). Here k is in the reciprocal axes of the conventional cell."]}, "run_times": {"relaxation_and_ground_state": ["The learned potential PET-MAD, first guess at the structure, which DFT may not use (12 atoms): 12 s on 4 vCPUs (Intel Xeon).", "Our DFT code, r²SCAN+rVV10 single point, 2 runs (12 atoms): 6 s (24 k-points) and 9 s (30 k-points, spin-polarised) on 4 vCPUs.", "Our DFT code, r²SCAN+rVV10 relaxation, 3 runs (12 atoms): from 19 s (30 k-points, 7 steps) to 26 s (120 k-points, 2 steps) on 4 vCPUs, summing to 67 s.", "Our DFT code, r²SCAN+rVV10 single point with band energies, 2 runs (12 atoms, 30 k-points): 5 s (bands at 10 k-points) and 16 s (bands at 86 k-points) on 4 vCPUs (Intel Xeon 6975P-C).", "Our DFT code, r²SCAN+rVV10+SOC single point with band energies (12 atoms, 24 k-points, bands at 14 k-points): 19 s on 4 vCPUs (Intel Xeon Platinum 8488C).", "Together these used 8.9 vCPU-minutes."]}}